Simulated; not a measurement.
{"formula": "HfRhSb", "space_group": "F-43m", "property": "effective masses", "method": {"name": "r²SCAN without spin–orbit coupling or phonons, as the bare bands' conductivity masses, averaged over each edge's carriers at 300 K", "program": "The DFT code and BoltzTraP2 26.3.1", "known_error": "We have no test on the edges of a gap that may lie between d levels, whose masses depend strongly on the functional."}, "notes": ["The distance to the next band is the least at one k-point, among the states within 0.1 eV of the edge.", "Spin–orbit coupling on its heavy atoms can change the masses markedly.", "Spin–orbit coupling splits a degenerate valence top, and in our tests on nine cubic crystals made the holes' density-of-states mass 1.8 times lighter.", "The remaining notes are on the crystal's structure and ground state.", "The gap in r²SCAN is typically 20 to 30% too narrow, by our tests."], "caution": "The crystal's structure or ground state is in some doubt; see the notes after the results.", "values": {"electron_mass_mₑ": 1.3, "electron_density_of_states_mass_mₑ": 3.5, "effective_density_of_conduction_states_at_300_K_per_cm3": 1.6e+20, "conduction_bottom_at": "X", "distance_to_the_next_conduction_band_eV": 0.43, "hole_mass_mₑ": 0.5, "hole_density_of_states_mass_mₑ": 1.7, "effective_density_of_valence_states_at_300_K_per_cm3": 5.5e+19, "valence_top_at": "Γ", "distance_to_the_next_valence_band_eV": 0.0}, "structure": {"cell": {"a": 6.265}, "sites": [["Hf", "4a", 0, 0, 0], ["Rh", "4c", 0.25, 0.25, 0.25], ["Sb", "4b", 0.5, 0.5, 0.5]], "relaxed_in": "r²SCAN", "starting_structure": "a calculated one from the Open Quantum Materials Database"}, "ground_state": {"method": "r²SCAN", "program": "dft", "energy_above_hull_meV_per_atom": 0, "magnetic_order": "none"}, "notes_on_the_results": {"notes": ["Three bands meet at the valence top.", "The remaining notes are on the crystal's structure and ground state.", "Learned potentials relaxed some other structures of this formula and put them higher, and DFT didn't calculate them, so one may still be lower."]}, "run_times": {"this_property": ["r²SCAN single point with band energies, 7 runs (3 atoms, 5×5×5 k-mesh): from 4 s (bands at 1 k-point) to 10 s (bands at 246 k-points) on 4 vCPUs (AMD EPYC), summing to 50 s.", "BoltzTraP2, band interpolation and Boltzmann transport (3 atoms, 5 bands, 633 irreducible k-points): 51 s on 4 vCPUs (AMD EPYC).", "Together these used 6.7 vCPU-minutes."]}}